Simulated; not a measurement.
{"formula": "GaTe", "space_group": "C2/m", "property": "the optical frequencies, with the atoms that move in each", "method": {"name": "lattice dynamics at Γ, starting from the crystal as relaxed in r²SCAN+D3", "program": "our DFT code", "run_in": "r²SCAN+D3", "as_run": ["Our DFT code calculated the vibrations at Γ by perturbation theory in r²SCAN+D3, for the relaxed crystal."], "in_general": "The harmonic frequencies at the zone centre of the primitive cell are calculated in the ground state's own method and magnetic order, for a metal or an insulator. They leave out the longitudinal shift, anharmonicity and the rest of the zone, so they can't show that a crystal is stable. Against 15 or more crystals' measurements, r²SCAN's and HSE06's highest frequency was typically 2 or 3% off, more if soft. Our DFT code gives the force constants, or VASP the forces on displaced atoms, from which our own scripts take them. The scripts impose the crystal's symmetry and the acoustic sum rule, and find the modes."}, "notes": ["Our DFT code calculated the vibrations at Γ by perturbation theory in r²SCAN+D3, for the relaxed crystal."], "values": {"lowest_optical_vibration_at_Γ_in_cm⁻¹": 41, "highest_vibration_at_Γ_without_the_longitudinal_shift_in_cm⁻¹": 286}, "structure": {"cell": {"a": 17.629, "b": 4.083, "c": 10.552, "beta": 105.4}, "sites": [["Ga", "4i", 0.0628, 0, 0.0825], ["Ga", "4i", 0.2606, 0, 0.6986], ["Ga", "4i", 0.3623, 0, 0.5832], ["Te", "4i", 0.0411, 0, 0.3251], ["Te", "4i", 0.339, 0, 0.3253], ["Te", "4i", 0.3453, 0, 0.9479]], "relaxed_in": "r²SCAN+D3", "starting_structure": "a measured one from the Crystallography Open Database"}, "notes_on_the_results": {"notes": ["Optical vibrations at Γ in cm⁻¹, each with the element that has the largest share of its kinetic energy: 41 (64% Te), 43 (65% Te), 43 (63% Te), 52 (64% Te), 53 (71% Te), 58 (62% Te), 66 (65% Te), 68 (63% Te), 70 (62% Te), 77 (63% Te), 93 (63% Te), 93 (76% Te), 110 (94% Te), 116 (92% Te), 117 (96% Te), 143 (51% Te), 154 (58% Te), 161 (58% Ga), 165 (65% Ga), 168 (63% Ga), 171 (63% Ga), 172 (64% Ga), 177 (64% Ga), 177 (64% Ga), 180 (71% Ga), 198 (71% Ga), 207 (70% Ga), 211 (75% Ga), 214 (73% Ga), 217 (80% Ga), 270 (96% Ga), 277 (95% Ga), 286 (94% Ga). In a polar crystal these are the transverse frequencies.", "Each element's frequency in cm⁻¹, if one of its atoms moved in every primitive cell, all in step, with the other atoms held, as a root mean square over sites and directions: Ga 178 and Te 117. The root mean square of all the frequencies at Γ, with the three acoustic ones as zero, is 151 cm⁻¹."]}, "run_times": {"this_calculation": ["Our DFT code, r²SCAN+D3 DFPT Γ-point phonons with their ground state, 2 runs (12 atoms): 29 min (60 k-points) and 88 min (288 k-points) on 16 vCPUs."]}}